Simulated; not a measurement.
{"formula": "Nd3NiAlS7", "space_group": "P6_3", "property": "band gap", "method": {"name": "HSE06, without phonons or spin–orbit coupling", "program": "our DFT code", "known_error": "In our tests on 44 magnetic insulators of 3d metals, HSE06 missed the measured gap, mostly an edge of absorption, by 0.7 eV on average, and was usually too wide."}, "notes": ["HSE06's band edges were sought on its k-mesh, at points where the ground state's bands lie at or near their edges, and where its own levels pointed to a narrower gap. So a place that symmetry doesn't fix is usually taken from those bands, and is only rough.", "Real 4f levels can lie within the gap, and absorb light below it.", "HSE06 can open a false gap in a magnetic chalcogenide, pnictide or intermetallic compound of V, Cr, Fe, Co or Ni that is really a metal, or make a real gap far too wide: in one of our tests three times the measured one.", "Excitations within a partly filled d shell can absorb light far below this gap.", "Coordinates of k are in the reciprocal axes of the conventional cell.", "The remaining notes are on the crystal's structure and ground state.", "Nd is calculated as trivalent, with its 4f electrons held in the core, so their moment and levels are left out. Its PAW file is pslibrary's, regenerated with an added f projector that was set by agreement with VASP.", "r²SCAN can choose the wrong magnetic order, or give one to a crystal that really has none."], "values": {"band_gap_eV": 2.92, "gap_type": "indirect", "valence_top_at": "near k = (0.2, 0, 0.33)", "conduction_bottom_at": "L", "least_direct_gap_eV": 3.02, "least_direct_gap_at": "L"}, "structure": {"cell": {"a": 9.877, "c": 6.203}, "sites": [["Nd", "6c", 0.1538, 0.3759, 0], ["Ni", "2a", 0, 0, 0.3219], ["Al", "2b", "1/3", "2/3", 0.4237], ["S", "2b", "1/3", "2/3", 0.7821], ["S", "6c", 0.0952, 0.2264, 0.5834], ["S", "6c", 0.0943, 0.5709, 0.2787]], "relaxed_in": "r²SCAN", "starting_structure": "a calculated one from the Materials Project"}, "ground_state": {"method": "r²SCAN", "program": "our DFT code", "energy_above_hull_meV_per_atom": 0, "band_gap_eV": 1.65, "magnetic_order_without_4f_moments": "antiferromagnetic"}, "notes_on_the_results": {"notes": ["At their nearest, the two edges' k-points lie 0.28 Å⁻¹ apart."]}, "run_times": {"this_property": ["Our DFT code, HSE06 single point with band energies (24 atoms, 36 k-points, bands at 3 k-points, spin-polarised): 20 min on 16 vCPUs (AMD EPYC)."]}}